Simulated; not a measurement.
{"formula": "CaZnO2", "space_group": "Pna2_1", "property": "point defect", "of": {"defect": "Al on Zn's site"}, "method": {"name": "HSE06 supercell at one k-point, with the atoms held where r²SCAN left them after a search in PBEsol, and corrected for its size", "program": "VASP 6.6.1, with our DFT code for the band gap and the permittivities, and pydefect 0.10.1 for the correction"}, "notes": ["Charges from +1 to −1 were calculated, in a supercell of 64 atoms whose images lie 10.3 Å apart. There, at one mean-value k-point, away from Γ, VASP relaxed eleven defect structures with PBEsol, and then, with r²SCAN, the best at each charge that the defect held. A relaxation stops, often at its first step in the second functional, once it is predicted to gain under 4 meV more in the first or 8 meV in the second, and that gain is counted. One that runs out of steps may have up to 50 meV left. The size correction (after Kumagai and Oba) uses a static permittivity of 7.2 to 11.1 by axis.", "Only the nearest neighbours are listed, so longer bonds may be left out.", "The remaining notes are on the crystal's structure and ground state.", "The gap in r²SCAN is typically 20 to 30% too narrow, by our tests."], "caution": "Some of these results are doubtful; see the notes after them.", "values": {"host_band_gap_eV": 3.84, "stable_charges": [1, 0], "transition_levels": [{"charges": "+1/0", "above_valence_band_eV": 3.77, "below_conduction_band_eV": 0.07, "kind": "shallow donor"}]}, "structure": {"cell": {"a": 6.136, "b": 7.158, "c": 5.151}, "sites": [["Ca", "4a", 0.1047, 0.1218, 0], ["Zn", "4a", 0.0729, 0.6293, 0.019], ["O", "4a", 0.047, 0.6073, 0.4016], ["O", "4a", 0.1031, 0.1405, 0.4508]], "relaxed_in": "r²SCAN", "starting_structure": "a calculated one from the Alexandria database"}, "ground_state": {"method": "r²SCAN", "program": "our DFT code", "energy_above_hull_meV_per_atom": 91, "magnetic_order": "none"}, "notes_on_the_results": {"notes": ["VASP then ran HSE06 on two of the defect's structures and on the perfect cell, with the atoms held. Those are the states that were stable in r²SCAN or might become so, and the hybrid hasn't tested any other charge. The valence-band top is the perfect cell's highest level, moved by r²SCAN's step from its k-point to the true top, and the gap of 3.8 eV is HSE06's by our DFT code.", "As the Fermi level rises through the gap, the defect's charge goes from +1 to 0. (+1/0) is shallow: no deeper state of its electron was found, and a hydrogen-like model with a calculated band mass of 0.38 free-electron masses binds it by roughly 0.069 eV. No negative state was found to be stable in the gap.", "Counting from the valence-band top, the study from r²SCAN's energies, in the same gap, has (+1/0) shallow, about 0.069 eV from the conduction-band bottom by a hydrogen-like model.", "At a charge of +1, it has 4 O at 1.78 to 1.81 Å, where Zn had 4 O at 1.94 to 2.02 Å.", "In HSE06 some of the charge is in a band at a charge of 0, so that state is left out.", "At a charge of −1 the extra electrons spread widely from each of the search's usual starting structures that settled in PBEsol, whose conduction band lies too low. So four distorted starting structures were relaxed again at a k-point where that band lies 0.73 eV higher. The lowest structure that kept those electrons localised was relaxed in r²SCAN at the usual k-point, and kept them there too.", "These further numbers aren't settled. A state at a charge of 0 isn't counted, since some of the charge is in a band. If it is counted, then by HSE06's own states, at +1 and 0, (+1/0) lies 0.32 eV inside the conduction band. The energy of so spread an electron depends on the cell. At its one k-point, the perfect crystal's lowest empty level lies 0.74 eV above the conduction-band bottom, and the electron gains up to 0.14 eV by exchange with itself.", "A shallow level's depth isn't the hybrid's own, since the model takes its mass and permittivity from the study in r²SCAN. HSE06 often makes so wide a gap too narrow, by a few tenths of an eV or, in the widest, by over 2 eV, so levels may lie further from one edge or both than is given, and one just inside the true gap may be missed.", "The remaining notes are on the crystal's structure and ground state.", "Another structure of this formula, one built by analogy with a form of SrZnO₂, in space group Pnma, lies 57 meV per atom below the crystal."], "on_the_method": {"known_error": "Twenty donors' levels were 0.13 eV from measured ones on average, but the eight deeper than 0.1 eV were 0.3 off and the worst 1.2."}}, "run_times": {"this_property": ["Our DFT code, r²SCAN single point (16 atoms, 48 k-points): 12 s on 4 vCPUs (AMD EPYC).", "Our DFT code, HSE06 single point with band energies (16 atoms, 54 k-points, bands at 1 k-point): 81 s on 16 vCPUs (AMD EPYC).", "Our DFT code, r²SCAN single point with band energies (16 atoms, 96 k-points, bands at 4 k-points): 17 s on 4 vCPUs (AMD EPYC).", "Our DFT code, r²SCAN DFPT Γ-point phonons, permittivity and Born charges with their ground state (16 atoms, 72 k-points, further k-points of its own for the field's response): 51 s on 16 vCPUs (AMD EPYC).", "pydefect, finite-size charge corrections, 12 runs: 2 to 3 s each on 4 vCPUs, summing to 25 s.", "Its runs, timed or not, include those on the perfect crystal, and the semilocal search for the defect's structures."]}}